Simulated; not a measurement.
{"material": "Ca on AlP(110)", "family": "semiconductors under one contact", "design": {"semiconductor": "AlP", "face": "(110)", "contact": "Ca"}, "name": "Ca on AlP(110)", "semiconductor": "AlP", "semiconductor_face": "(110)", "contact": "Ca", "contact_structure": "fcc", "contact_space_group": "Fm-3m", "spin": "none, so any magnetic order is left out", "terminating_element": null, "segregated_element": null, "method": "Periodic cells of alternating semiconductor and contact, each with two interfaces and its own orientation of the contact, which takes the strain. The learned potential PET-MAD chose each cell's endings and arrangement. Our DFT code then relaxed all but the semiconductor's middle in r²SCAN (PAW, 480 eV). A barrier joins r²SCAN's Fermi level to the bulk's HSE06 band edges through the electrostatic potential in that middle, with spin–orbit coupling in the valence edge. It and the interface energy are means of the cell's two interfaces. The interface energy is against the bulk semiconductor and the strained contact, whose strain energy is the learned potential's, at the chemical potentials given, which are in the middle of any range that is left free, and against the pure element for any added atoms. That with no reservoir has each cell at the potentials that favour it least, of those that the two crystals allow. A relaxation has settled once its forces are under 0.12 eV/Å and the next step promises under 0.03 eV, or once they are under 0.35 eV/Å and two steps have gained under 0.03 eV.", "check_against_measurements": {"summary": "The calculated electron barriers were compared with 84 published values, for cleanly laid metals and a few silicides on 16 semiconductors, and their difference between two semiconductors under one contact was 0.42 eV off (root mean square), or 0.38 eV without two partly finished cases. Diamond, SiC, GaN and ZnO were then set aside, as their barriers had been 0.6 to 1.2 eV off in separate checks of changing the contact, and on the other eleven it was 0.30 eV off, against 0.58 eV for predicting none, with barriers that were 0.16 eV too low on average, and nearly 0.4 eV on ZnS, ZnTe and CdTe. The difference between two contacts on one III–V crystal was worse than predicting none, and so was that between two nitrides or other such compounds on Si or Ge. On Ge, counting a later comparison, six of the seven contacts that were calculated under 0.35 eV measure 0.49 to 0.60. The ordered alloys, InAs, GaSb, AlSb, AlP, BP, BAs, BeTe, CdSe, the polar faces of CdS, compound contacts on any of these but Si and Ge, hole barriers, interface energies and the effect of changing the face are unchecked.", "properties": {"electron barrier": {"bar": "missed, with an error in a change of 0.42 eV, against a bar of 0.40 and 1.50 for predicting no change, once two partly finished cases are counted", "least_change_taken_as_resolved": "0.45 eV"}}, "failed": {"a barrier's change between two contacts on one III–V crystal": "an error in a change of 0.22 eV, against a bar of 0.40 and 0.17 for predicting no change", "a barrier's change between two nitrides or other such compounds on Si or Ge": "an error in a change of 0.36 eV, against a bar of 0.40 and 0.26 for predicting no change"}}, "notes": ["every interface is clean and at 0 K; the search lets the outer 3 to 4 Å of each crystal mix, which for a reactive metal can take up most or all of the contact, as that may be only 11 Å thick", "the search is short and can miss the lowest arrangement, and the barriers have no image lowering or band bending", "the k-mesh is shifted to leave out the zone's centre, so states at a band's very edge aren't sampled; a negative barrier means that the Fermi level lies in the band, and its size is rough", "VASP supplied the band edges' small steps from the k-mesh to the true extrema, and the spin–orbit shift"], "caution": "Some of these results are doubtful; see the notes after them.", "electron_barrier_eV": 0.47, "hole_barrier_eV": 1.79, "hse06_band_gap_eV": 2.26, "interface_energy_J_per_m2": -1.96, "interface_energy_with_no_reservoir_J_per_m2": -1.25, "values_are": "means over the cells", "cells_without_a_result": 0, "barrier_standard_error_eV": 0.14, "barrier_standard_error_is": "from the 0.14 eV by which such a contact's cells usually scatter", "chemical_potentials_against_the_elements_eV": {"Al": -0.75, "P": -0.75, "Ca": 0.0}, "cells": [{"contact_face": "(110)", "contact_strains_percent": [-1.7, -1.7], "area_angstrom2": 42.3, "formula": "Al25Ca16P30", "electron_barrier_eV": 0.47, "hole_barrier_eV": 1.79, "interface_energy_J_per_m2": -1.96, "depth_of_the_deepest_atom_whose_bonding_differs_from_the_bulks_angstrom": 3.9, "k_mesh": [4, 4, 1], "largest_force_eV_per_angstrom": 0.076, "relaxation_settled": true, "thickest_mixed_layer_angstrom": 2.1, "contact_atoms": 16, "contact_atoms_over_3.6_angstrom_from_the_semiconductors": 4, "structure_from_the_learned_potential": {"lattice_angstrom": [[3.869, 5.472, 0.0], [-3.869, 5.472, 0.0], [1.898, -2.638, 39.068]], "species": ["Ca", "Ca", "P", "P", "Ca", "Ca", "Ca", "Ca", "P", "P", "Al", "Al", "P", "P", "Al", "Al", "Al", "P", "Al", "P", "Al", "P", "Al", "P", "Al", "P", "Al", "P", "Al", "P", "Al", "P", "Al", "P", "Al", "P", "Al", "P", "Al", "P", "Al", "P", "Al", "P", "P", "P", "Al", "Al", "Al", "Al", "P", "P", "Al", "Al", "P", "P", "Al", "P", "P", "Ca", "Ca", "Ca", "Ca", "P", "P", "Ca", "Ca", "Ca", "Ca", "Ca", "Ca"], "cartesian_positions_angstrom": [[-1.937, 4.285, -14.549], [1.932, 4.295, -14.548], [-0.005, 9.759, -12.56], [-0.006, 4.287, -12.56], [0.0, 7.025, -12.305], [0.002, 1.553, -12.305], [-1.937, 4.286, -10.53], [1.933, 4.286, -10.53], [-1.933, 7.026, -9.989], [1.935, 7.026, -9.989], [0.002, 6.408, -8.712], [0.002, 0.943, -8.712], [0.008, 9.635, -7.887], [0.008, 4.157, -7.887], [-1.921, 8.134, -7.74], [1.94, 8.134, -7.74], [-3.866, 5.457, -5.827], [-1.93, 6.818, -5.786], [0.004, 5.456, -5.829], [1.938, 6.818, -5.785], [1.935, 2.736, -3.869], [0.0, 9.576, -3.869], [1.935, 8.208, -3.869], [0.0, 4.104, -3.869], [-3.869, 5.472, -1.935], [-1.935, 6.84, -1.935], [0.0, 5.472, -1.935], [1.935, 6.84, -1.935], [1.935, 2.736, 0.0], [0.0, 9.576, 0.0], [-1.935, 2.736, 0.0], [0.0, 4.104, 0.0], [-3.869, 5.472, 1.935], [-1.935, 6.84, 1.935], [0.0, 5.472, 1.935], [1.935, 6.84, 1.935], [-1.935, 8.208, 3.869], [0.0, 9.576, 3.869], [-1.935, 2.736, 3.869], [0.0, 4.104, 3.869], [-3.872, 5.46, 5.811], [-1.942, 6.834, 5.804], [-0.004, 5.478, 5.791], [1.936, 6.832, 5.802], [-0.006, 4.102, 7.733], [-0.006, 9.56, 7.763], [-1.943, 8.205, 7.719], [1.93, 8.204, 7.716], [-0.01, 5.501, 9.619], [-0.011, 10.867, 9.737], [-1.983, 6.82, 9.662], [1.963, 6.82, 9.659], [-1.941, 8.226, 11.532], [1.909, 8.222, 11.532], [-0.017, 4.208, 11.66], [-0.014, 9.582, 11.733], [-0.017, 6.326, 12.774], [-2.002, 7.049, 13.635], [1.97, 7.048, 13.637], [-2.076, 4.329, 14.22], [2.042, 4.33, 14.221], [-0.015, 1.63, 15.842], [-0.015, 7.114, 15.914], [-0.02, 4.367, 16.189], [-0.019, 9.852, 16.354], [-1.905, 4.381, 18.25], [1.866, 4.383, 18.248], [-0.016, 7.143, 20.463], [-0.016, 1.632, 20.456], [-1.95, 4.386, 22.342], [1.9, 4.387, 22.341]]}, "structure_relaxed_in_r2scan": {"lattice_angstrom": [[3.869, 5.472, 0.0], [-3.869, 5.472, 0.0], [1.922, -2.633, 39.091]], "species": ["Ca", "Ca", "P", "P", "Ca", "Ca", "Ca", "Ca", "P", "P", "Al", "Al", "P", "P", "Al", "Al", "Al", "P", "Al", "P", "Al", "P", "Al", "P", "Al", "P", "Al", "P", "Al", "P", "Al", "P", "Al", "P", "Al", "P", "Al", "P", "Al", "P", "Al", "P", "Al", "P", "P", "P", "Al", "Al", "Al", "Al", "P", "P", "Al", "Al", "P", "P", "Al", "P", "P", "Ca", "Ca", "Ca", "Ca", "P", "P", "Ca", "Ca", "Ca", "Ca", "Ca", "Ca"], "cartesian_positions_angstrom": [[-1.933, 4.282, -14.521], [1.938, 4.29, -14.522], [0.002, 9.749, -12.524], [0.002, 4.277, -12.524], [0.002, 7.011, -12.404], [0.002, 1.54, -12.404], [-1.932, 4.262, -10.556], [1.937, 4.262, -10.555], [-1.931, 6.996, -9.948], [1.939, 6.996, -9.948], [0.003, 6.392, -8.682], [0.004, 0.917, -8.682], [0.002, 9.597, -7.879], [0.002, 4.128, -7.879], [-1.934, 8.152, -7.724], [1.939, 8.154, -7.724], [-3.867, 5.462, -5.843], [-1.932, 6.824, -5.781], [0.002, 5.462, -5.842], [1.937, 6.824, -5.782], [1.935, 2.736, -3.869], [0.0, 9.576, -3.869], [1.935, 8.208, -3.869], [0.0, 4.104, -3.869], [-3.869, 5.472, -1.935], [-1.935, 6.84, -1.935], [0.0, 5.472, -1.935], [1.935, 6.84, -1.935], [1.935, 2.736, 0.0], [0.0, 9.576, 0.0], [-1.935, 2.736, 0.0], [0.0, 4.104, 0.0], [-3.869, 5.472, 1.935], [-1.935, 6.84, 1.935], [0.0, 5.472, 1.935], [1.935, 6.84, 1.935], [-1.935, 8.208, 3.869], [0.0, 9.576, 3.869], [-1.935, 2.736, 3.869], [0.0, 4.104, 3.869], [-3.873, 5.462, 5.816], [-1.941, 6.837, 5.799], [-0.003, 5.474, 5.803], [1.934, 6.838, 5.8], [-0.005, 4.112, 7.737], [-0.005, 9.563, 7.753], [-1.946, 8.205, 7.731], [1.936, 8.206, 7.732], [-0.007, 5.499, 9.662], [-0.007, 10.875, 9.742], [-1.977, 6.823, 9.654], [1.962, 6.823, 9.655], [-1.909, 8.206, 11.554], [1.889, 8.205, 11.555], [-0.01, 4.184, 11.659], [-0.009, 9.6, 11.716], [-0.011, 6.3, 12.787], [-1.979, 7.058, 13.646], [1.957, 7.058, 13.648], [-2.084, 4.343, 14.222], [2.057, 4.342, 14.222], [-0.012, 1.64, 15.886], [-0.012, 7.125, 15.947], [-0.015, 4.378, 16.146], [-0.014, 9.865, 16.341], [-1.895, 4.385, 18.21], [1.864, 4.386, 18.209], [-0.018, 7.15, 20.41], [-0.016, 1.623, 20.396], [-1.945, 4.387, 22.39], [1.911, 4.388, 22.387]]}}], "notes_on_the_results": {"notes": ["in cell 1 the two interfaces together are rich in the semiconductor's anions, as the search could choose among a face's endings and add atoms; a real contact with fewer to draw on could have another barrier", "in its cell the two crystals have mixed, so the interface isn't abrupt: the barrier there is that of the mixed layer found, and not of the contact's own crystal and face, and the interface energy includes the heat of that reaction, as far as this thin cell and short search let it go", "the search could add or remove atoms at the chemical potentials given, as if from a reservoir, and the interface energy includes what that gained; had the two crystals been their only source, with pure elements left over, the same cells would give −1.25 J/m², or less if those elements reacted in turn"]}, "run_times": ["structure search with the learned potential PET-MAD, 3 runs (71 to 102 atoms): 296 to 344 s each on 16 vCPUs (AMD EPYC, Intel Xeon).", "r²SCAN relaxation in our DFT code (71 atoms): 45 s on 16 vCPUs (AMD EPYC).", "r²SCAN single point in our DFT code (71 atoms): 74 s on 16 vCPUs (AMD EPYC)."]}